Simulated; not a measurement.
{"formula": "AgF2", "space_group": "Pbca", "property": "altermagnetism and spin splitting", "method": {"name": "r²SCAN", "program": "dft", "known_error": "Its classing of a given order agreed with a second analysis for all 137 antiferromagnets in our tests, and r²SCAN overstated the largest splitting by 40% in the one metal that we set against photoemission (Yang et al., arXiv:2405.12575)."}, "notes": ["A mean splitting is over a k-mesh with points where symmetry allows no splitting, which in our tests made it typically 5% too low, and can hide most of a small one.", "The remaining notes are on the crystal's structure and ground state.", "r²SCAN can choose the wrong magnetic order, or give one to a crystal that really has none."], "caution": "The crystal's structure or ground state is in some doubt; see the notes after the results.", "structure": {"cell": {"a": 5.145, "b": 5.622, "c": 5.782}, "sites": [["Ag", "4a", 0, 0, 0], ["F", "8c", 0.1872, 0.1978, 0.37]], "relaxed_in": "r²SCAN", "starting_structure": "a measured one from the Crystallography Open Database"}, "values": {"is_altermagnet": true, "largest_spin_moment_within_a_sphere_μB": 0.48, "wave_type": "d", "mean_splitting_in_the_top_1_eV_of_filled_states_eV": 0.03, "mean_splitting_in_the_bottom_1_eV_of_empty_states_eV": 0.015, "largest_splitting_in_those_filled_states_eV": 0.158, "is_clearly_below_other_sorts_of_order": true, "best_other_order_less_best_altermagnet_meV_per_magnetic_atom": 1.0}, "measured": ["Measured: ordered moment 0.66 μB (orthorhombic, for Ag, 4.2 K).", "Measured: ordered moment 0.7 μB (powder, for Ag, neutron diffraction)."], "ground_state": {"method": "r²SCAN", "program": "dft", "energy_above_hull_meV_per_atom": 0, "magnetic_order": "antiferromagnetic"}, "notes_on_the_results": {"notes": ["In the calculated order, spins are opposed in all of the Ag–Ag pairs at 3.81 Å and in all at 3.87 Å. The real crystal's pattern can be another.", "It is an altermagnet, of d-wave type. No translation or inversion takes one spin's atoms to the other's, but a twofold screw rotation does. So the two spins' bands are split, with a sign that changes across two surfaces through Γ. Of the orders that were searched, the best that isn't an altermagnet lies 1.6 meV per Ag higher. That compares the best order of each sort on the structure and k-points of the search's rougher runs, and so leaves out what each gains by relaxing. An order that alternates from cell to cell is no altermagnet. For each of the 7 distinct ways to double the cell, the one that is most like this order was also run, with no atom moved from this order's own relaxed structure. The lowest of those, which alternates across the (001) planes, lies 1 meV per Ag higher. The energy that is given for the best other order counts the lowest of the doubled cells too.", "The splittings leave out spin–orbit coupling, and are between each band and the same band of the other spin at its k-point. The largest splitting found in the top 1 eV of the filled states is 0.16 eV, between −1.13 and −0.97 eV from the valence top, at a point near k = (0.25, 0.29, 0.33). Bands are paired in order of energy, which understates a splitting where they cross. Here k is in the reciprocal axes of the conventional cell.", "The remaining notes are on the crystal's structure and ground state.", "Without a U, the gap in r²SCAN of a compound with moments on an open d shell can be several times too narrow."]}, "run_times": {"this_property": ["r²SCAN single point, 10 runs (spin-polarised): from 2.1 min (12 atoms, 128 k-points) to 5.6 min (24 atoms, 4×4×4 k-mesh) on 4 vCPUs (Intel Xeon), summing to 35 min."]}}